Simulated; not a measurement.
{"formula": "Y3Au2In4", "space_group": "C2/m", "property": "electric field gradients and quadrupole couplings", "method": {"name": "r²SCAN", "program": "dft", "known_error": "These runs use's own PAW data, which differ from the ground state's."}, "notes": ["The gradients are for atoms at rest. Vzz is the tensor's principal value of largest size. A coupling is the size of eQVzz/h, for the isotope's tabulated quadrupole moment Q (Stone, IAEA, INDC(NDS)-0833, 2021). A site's number counts its element's sites in the structure's order.", "Spin–orbit coupling is left out, which can move the gradients at and beside Au and In. In our tests it moved some heavy elements' by next to nothing, and Bi's in Bi₂Se₃ by over half."], "values": {"sites": {"Y1": {"Vzz_1e21_V_per_m2": -3.08, "asymmetry": 0.64}, "Y2": {"Vzz_1e21_V_per_m2": -3.17, "asymmetry": 0.52}, "Au": {"Vzz_1e21_V_per_m2": 29.8, "asymmetry": 0.29, "Vzz_axis": "at 88° to its shortest bond (to In)", "isotope": "197Au", "quadrupole_coupling_size_MHz": 394, "highest_NQR_line_MHz": 200}, "In1": {"Vzz_1e21_V_per_m2": 8.42, "asymmetry": 0.47, "isotope": "115In", "quadrupole_coupling_size_MHz": 157, "highest_NQR_line_MHz": 25.7}, "In2": {"Vzz_1e21_V_per_m2": 9.07, "asymmetry": 0.71, "isotope": "115In", "quadrupole_coupling_size_MHz": 169, "highest_NQR_line_MHz": 27.0}}}, "structure": {"cell": {"a": 11.169, "b": 4.72, "c": 9.04, "beta": 114.67}, "sites": [["Y", "2a", 0, 0, 0], ["Y", "4i", 0.3217, 0, 0.3552], ["Au", "4i", 0.3953, 0, 0.7259], ["In", "4i", 0.0248, 0, 0.3586], ["In", "4i", 0.2609, 0, 0.9186]], "relaxed_in": "r²SCAN", "starting_structure": "a calculated one from the Alexandria database"}, "ground_state": {"method": "r²SCAN", "program": "dft", "energy_above_hull_meV_per_atom": 54, "magnetic_order": "none"}, "notes_on_the_results": {"notes": ["By Löwdin's projections in the DFT code, Au's d orbitals hold 9.60 electrons, and dxy + dx²−y² − (dxz + dyz)/2 − dz² is −0.06, with z along the axis of Vzz. These counts move charge from anions to cations, so they compare only between sites with like neighbours, and to about 0.03 electron. A positive imbalance makes Vzz more positive, but uneven p orbitals, which aren't counted, often outweigh it.", "The gradient at Au is less sure than the known error says. Those of linear gold(I) were 11 to 38% too small, and those of square-planar gold(III) up to 1.9 mm/s off, most of all where the measured one is near zero.", "At Y1, Y2, In1 and In2, a coarser mesh of k-points may change the gradient by up to a quarter, or by 0.04 × 10²¹ V/m² where it is small."]}, "run_times": {"this_property": ["r²SCAN single point with electric field gradients (9 atoms, 1,920 k-points): 81 s on 16 vCPUs (Intel Xeon).", "r²SCAN single point with electric field gradients on a coarser k-mesh as a check (9 atoms, 980 k-points): 96 s on 4 vCPUs (Intel Xeon).", "r²SCAN single point (9 atoms, 432 k-points): 15 s on 16 vCPUs (AMD EPYC).", "Together these used 32 vCPU-minutes."]}}